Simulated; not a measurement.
{"formula": "TaPNCl7", "space_group": "P2_1/c", "property": "spin–orbit splittings at the band edges", "method": {"name": "r²SCAN with spin–orbit coupling", "program": "dft", "known_error": "In our tests on 11 semiconductors with no atom heavier than tellurium, r²SCAN's split-off energies were typically 5% under the measured ones (in Carrier and Wei, arXiv:cond-mat/0403409), while its gaps are usually too narrow, and its spin splittings have had only one test against measurement (Sakano et al., arXiv:1205.3005)."}, "notes": ["The bands, and so the gap, were made self-consistent with spin–orbit coupling, with no atom moved.", "The crystal has an inversion, which with time reversal keeps every level twofold, so no band's spins are split.", "Coordinates of k are in the reciprocal axes of the conventional cell.", "The remaining notes are on the crystal's structure and ground state.", "In a crystal of molecules, the gap in r²SCAN+rVV10 was typically 35 to 45% narrower than by G₀W₀ in our tests."], "structure": {"cell": {"a": 6.381, "b": 11.02, "c": 14.763, "beta": 103.84}, "sites": [["Ta", "4e", 0.0136, 0.0853, 0.1217], ["P", "4e", 0.374, 0.0727, 0.3231], ["N", "4e", 0.2262, 0.1161, 0.2297], ["Cl", "4e", 0.0705, 0.1071, 0.83], ["Cl", "4e", 0.0771, 0.2568, 0.0386], ["Cl", "4e", 0.2095, 0.0003, 0.4085], ["Cl", "4e", 0.2593, 0.5207, 0.5405], ["Cl", "4e", 0.2849, 0.6742, 0.3439], ["Cl", "4e", 0.4186, 0.0544, 0.6928], ["Cl", "4e", 0.4503, 0.705, 0.1066]], "relaxed_in": "r²SCAN+rVV10", "starting_structure": "a calculated one from the Materials Project"}, "values": {"r²SCAN_gap_without_the_coupling_eV": 3.54, "r²SCAN_gap_with_the_coupling_eV": 3.46, "valence_top_at": "zone-boundary point k = (0.5, 0, 0)", "conduction_bottom_at": "zone-boundary point k = (0.5, 0.5, −0.5)", "valence_spin_splitting_meV": 0, "valence_spin_splitting_coefficient_α_eV_Å": 0, "conduction_spin_splitting_meV": 0, "conduction_spin_splitting_coefficient_α_eV_Å": 0}, "ground_state": {"method": "r²SCAN+rVV10", "program": "dft", "energy_above_hull_meV_per_atom": 43, "magnetic_order": "none"}, "notes_on_the_results": {"notes": ["Without the coupling, neither edge is a threefold level that lies clear of the other bands, so no split-off energy is given."]}, "run_times": {"this_property": ["r²SCAN single point, 2 runs (40 atoms): 13 s (12 k-points) and 29 s (40 k-points) on 16 vCPUs.", "r²SCAN single point with band energies, 2 runs (40 atoms, 12 k-points): 36 s (bands at 35 k-points) and 54 s (bands at 43 k-points) on 16 vCPUs (Intel Xeon).", "r²SCAN+SOC single point with band energies (40 atoms, 12 k-points, with a search for the band edges over many further k-points): 1.8 min on 16 vCPUs (Intel Xeon).", "Together these used 63 vCPU-minutes."]}}